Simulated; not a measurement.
{"formula": "MgAl2SiN4", "space_group": "I-42m", "property": "point defect", "of": {"defect": "C on N's site"}, "method": {"name": "HSE06 supercell at one k-point, with the atoms held where r²SCAN left them after a search in PBEsol, and corrected for its size", "program": "VASP 6.6.1, with our DFT code for the band gap and the permittivities, and pydefect 0.10.1 for the correction"}, "notes": ["Charges from +3 to −1 were calculated, in a supercell of 80 atoms whose images lie 9.5 Å apart. There, at one mean-value k-point, away from Γ, VASP relaxed 16 defect structures with PBEsol, and then, with r²SCAN, the best at each charge that the defect held. A relaxation stops, often at its first step in the second functional, once it is predicted to gain under 4 meV more in the first or 8 meV in the second, and that gain is counted. One that runs out of steps may have up to 50 meV left. The size correction (after Kumagai and Oba) uses a static permittivity of 7.8 to 8.6 by axis.", "Only the nearest neighbours are listed, so longer bonds may be left out.", "The remaining notes are on the crystal's structure and ground state.", "The gap in r²SCAN is typically 20 to 30% too narrow, by our tests."], "caution": "Some of these results are doubtful; see the notes after them.", "values": {"host_band_gap_eV": 4.48, "stable_charges": [2, 1, 0, -1], "transition_levels": [{"charges": "+2/+1", "above_valence_band_eV": 0.34, "below_conduction_band_eV": 4.14}, {"charges": "+1/0", "above_valence_band_eV": 0.88, "below_conduction_band_eV": 3.6}, {"charges": "0/-1", "above_valence_band_eV": 2.35, "below_conduction_band_eV": 2.14}]}, "structure": {"cell": {"a": 4.466, "c": 8.417}, "sites": [["Mg", "2a", 0, 0, 0], ["Al", "4d", 0, 0.5, 0.25], ["Si", "2b", 0, 0, 0.5], ["N", "8i", 0.2211, 0.2211, 0.3737]], "relaxed_in": "r²SCAN", "starting_structure": "a calculated one from the Alexandria database"}, "ground_state": {"method": "r²SCAN", "program": "our DFT code", "energy_above_hull_meV_per_atom": 43, "magnetic_order": "none"}, "notes_on_the_results": {"notes": ["VASP then ran HSE06 on five of the defect's structures and on the perfect cell, with the atoms held. Those are the states that were stable in r²SCAN or might become so, and the hybrid hasn't tested any other charge. The valence-band top is the perfect cell's highest level, moved by r²SCAN's step from its k-point to the true top, and the gap of 4.5 eV is HSE06's by our DFT code.", "As the Fermi level rises through the gap, the defect's charge goes from +2 to +1, then 0, then −1. (+2/+1) lies 0.34 eV above the valence-band top and 4.14 eV below the conduction-band bottom. (+1/0) lies 0.88 eV above the valence-band top and 3.60 eV below the conduction-band bottom. (0/−1) lies 2.35 eV above the valence-band top and 2.14 eV below the conduction-band bottom.", "Counting from the valence-band top, the study from r²SCAN's energies, in the same gap, has (+2/+1) at 0.36 eV; (+1/0) at 0.85 eV; (0/−1) at 2.52 eV.", "At a charge of −1, it has 1 Si at 1.77 Å, 2 Al at 1.90 Å and 1 Mg at 2.06 Å, where N had 1 Si at 1.75 Å, 2 Al at 1.90 Å and 1 Mg at 2.06 Å. At a charge of 0, with one unpaired electron and 61% of the atoms' spin on one C, it has 1 Si at 1.81 Å, 2 Al at 1.96 Å and 1 Mg at 2.17 Å, where N had 1 Si at 1.75 Å, 2 Al at 1.90 Å and 1 Mg at 2.06 Å. At a charge of +1, it has 1 Si at 1.79 Å, 2 Al at 2.00 Å, 1 N at 2.03 Å and 1 Mg at 2.48 Å, where N had 1 Si at 1.75 Å, 2 Al at 1.90 Å and 1 Mg at 2.06 Å, and lies 0.4 Å off the site. At a charge of +2, with one unpaired electron and 51% of the atoms' spin on one C, it has 1 N at 1.57 Å and 1 Si at 1.80 Å, where N had 1 Si at 1.75 Å, 2 Al at 1.90 Å and 1 Mg at 2.06 Å (of which 1 Mg is now 2.75 Å away and 2 Al are now 2.12 Å away), and lies 0.7 Å off the site.", "At a charge of +3, HSE06 leaves a force of 0.8 eV/Å, net of any in the perfect cell, on an atom of a localised state that misses being stable by 0.48 eV, so that state might gain up to some tenths of an eV by relaxing.", "In the study in r²SCAN, the last hole at a charge of +2 is bound hardly more deeply, if at all, than one that traps itself in the perfect crystal, which gains 0.37 eV with its self-interaction avoided. So it may belong or pass to the host, and that charge may not be stable. HSE06 often makes so wide a gap too narrow, by a few tenths of an eV or, in the widest, by over 2 eV, so levels may lie further from one edge or both than is given, and one just inside the true gap may be missed."], "on_the_method": {"known_error": "Only two deep acceptors' levels were checked, which were 0.06 and 0.13 eV deeper than measured."}}, "run_times": {"this_property": ["Our DFT code, r²SCAN single point (8 atoms, 5×5×5 k-mesh): 6 s on 4 vCPUs (AMD EPYC).", "Our DFT code, HSE06 single point with band energies (8 atoms, 75 k-points, bands at 4 k-points): 20 s on 16 vCPUs (AMD EPYC).", "Our DFT code, r²SCAN single point with band energies (8 atoms, 245 k-points, bands at 4 k-points): 7 s on 4 vCPUs (AMD EPYC).", "Our DFT code, r²SCAN DFPT Γ-point phonons, permittivity and Born charges with their ground state (8 atoms, 5×5×5 k-mesh, further k-points of its own for the field's response): 16 s on 4 vCPUs (Intel Xeon 6975P-C).", "pydefect, finite-size charge corrections, 22 runs: 2 to 3 s each on 4 vCPUs (AMD EPYC), summing to 51 s.", "Its runs, timed or not, include those on the perfect crystal, and the semilocal search for the defect's structures."]}}